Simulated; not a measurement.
{"formula": "Tm4O4(BO3)Cl", "space_group": "P2_1/c", "property": "band gap", "method": {"name": "HSE06, without phonons or spin–orbit coupling", "program": "our DFT code"}, "notes": ["Real 4f levels can lie within the gap, and absorb light below it.", "The remaining notes are on the crystal's structure and ground state.", "Tm is calculated as trivalent, with its 4f electrons held in the core, so their moment and levels are left out. Its PAW file is pslibrary's, regenerated with an added f projector that was set by agreement with VASP.", "Tm's empty 4f level may really lie below the conduction band, and narrow the gap."], "values": {"band_gap_eV": 6.53, "gap_type": "direct", "valence_top_at": "Γ", "conduction_bottom_at": "Γ", "least_direct_gap_eV": 6.53}, "structure": {"cell": {"a": 8.403, "b": 7.875, "c": 11.953, "beta": 118.92}, "sites": [["Tm", "4e", 0.0677, 0.1403, 0.4184], ["Tm", "4e", 0.0722, 0.6169, 0.4067], ["Tm", "4e", 0.295, 0.1239, 0.7768], ["Tm", "4e", 0.3178, 0.6147, 0.7778], ["B", "4e", 0.3701, 0.1317, 0.0859], ["O", "4e", 0.04, 0.1226, 0.5971], ["O", "4e", 0.0765, 0.6205, 0.5928], ["O", "4e", 0.1809, 0.1176, 0.2825], ["O", "4e", 0.1874, 0.6374, 0.2716], ["O", "4e", 0.2705, 0.1091, 0.9559], ["O", "4e", 0.3869, 0.2072, 0.6334], ["O", "4e", 0.4415, 0.5022, 0.6674], ["Cl", "4e", 0.3802, 0.6552, 0.0293]], "relaxed_in": "r²SCAN", "starting_structure": "a calculated one from the Materials Project"}, "ground_state": {"method": "r²SCAN", "program": "our DFT code", "energy_above_hull_meV_per_atom": 2, "band_gap_eV": 5.53, "magnetic_order_without_4f_moments": "none"}, "notes_on_the_results": {"on_the_method": {"known_error": "In our tests on 19 crystals other than halides to which it gave over 6 eV, HSE06 missed the measured gap, mostly an edge of absorption, by 0.65 eV on average, and was usually too narrow."}}, "run_times": {"this_property": ["Our DFT code, HSE06 single point with band energies (52 atoms, 12 k-points, bands at 7 k-points): 11 min on 32 vCPUs (AMD EPYC)."]}}